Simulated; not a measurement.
{"formula": "Ca2Ag4In5", "space_group": "Immm", "property": "optical response and colour of a metal", "method": {"name": "r²SCAN", "program": "dft", "known_error": "In our tests on 21 metals, its reflectance near 633 nm missed the measured one by 4 percentage points in the median, but by 19 to 28 in copper, TiN and AuAl₂, and in an earlier test by 38 in VN."}, "notes": ["The spectrum is that of independent particles, without local fields or spin–orbit coupling. The free electrons' damping isn't calculated, but taken as 0.1 eV. The transitions between bands are smeared by 0.1 eV, and their lifetimes, which would smooth peaks and dips, are left out.", "A reflectance is a flat surface's at normal incidence, and the colour is that of its mirror reflection in daylight. They and ε are means over polarisations. The film is free-standing and has that mean ε, and the sunlight is AM1.5G. The sphere is far smaller than the wavelength, and a value for a range is a mean over photon energy.", "r²SCAN puts the filled d bands of Ag too high, so any transitions from them begin too low, in a true metal by some tenths of an eV.", "The lowest plasmon is taken as the first energy at which ε₁ rises through zero with an ε₂ under 2, or under 5 if that zero is sharp. The strongest peak of energy loss can lie far higher. Over 8 eV ε₁ often grazes zero, so the plasmon can be many eV wide, and another zero could have counted. Its energy hasn't been tested against measurement."], "structure": {"cell": {"a": 5.88, "b": 9.078, "c": 9.512}, "sites": [["Ca", "4i", 0, 0, 0.2129], ["Ag", "8l", 0, 0.3339, 0.2561], ["In", "2b", 0, 0.5, 0.5], ["In", "8n", 0.2505, 0.3187, 0]], "relaxed_in": "r²SCAN", "starting_structure": "a calculated one from the Alexandria database"}, "values": {"unscreened_plasma_energy_of_free_electrons_eV": 4.89, "least_unscreened_plasma_energy_over_polarisations_eV": 4.65, "polarisation_of_plasmon_and_onset": "along a", "lowest_plasmon_eV": 10.86, "interband_onset_eV": null, "reflectance_percent": {"450 nm": 66, "550 nm": 69, "633 nm": 67, "650 nm": 67}, "permittivity_at_633_nm": {"ε1": -8.2, "ε2": 20}, "interband_ε2": {"0.5 eV": 94, "0.75 eV": 59, "1 eV": 39, "1.25 eV": 28, "1.5 eV": 27, "2 eV": 20, "3 eV": 9.3, "5 eV": 3.3}, "plasmonic_quality_−ε1/ε2_at_633_nm": 0.42, "colour_CIELAB": {"L*": 86, "a*": -1, "b*": 2, "C*": 2}, "sunlight_absorbed_by_an_opaque_piece_percent": 30, "daylight_through_a_10_nm_film_percent": 21, "width_of_hyperbolic_range_eV": 0.0, "absorption_of_a_small_sphere_in_water_um2_per_um3": {"400 to 700 nm": 16, "700 to 1350 nm": 4.2}, "mean_interband_ε2_from_800_to_2500_nm": 45}, "ground_state": {"method": "r²SCAN", "program": "dft", "energy_above_hull_meV_per_atom": 67, "magnetic_order": "none"}, "notes_on_the_results": {"notes": ["The free electrons' plasma energy is 4.89 eV (5.3 along a, 4.7 along b and 4.6 along c). The plasmon is given for light polarised along a, where the crystal conducts best. With the transitions between bands, the lowest plasmon lies at 10.86 eV, where that polarisation's ε₁ rises through zero and ε₂, with the free electrons' part, is 0.58.", "For light polarised along a, the ε₂ of the transitions between bands is already over 1 at 0.3 eV, the lowest energy that is looked at, so no onset is given. A clear window, in which it stays under 1 just above the plasmon, is looked for only where the plasmon lies under 5 eV.", "At 633 nm, by axis, ε is −16 + 19i along a, −14 + 13i along b and 5.9 + 27i along c. Depending on the polarisation, it reflects 72% along a, 73% along b and 56% along c, a contrast of 17 points.", "The absorption of a small sphere of it in water has no strong, clear peak between 0.5 and 5 eV, but rises to 159 μm² per μm³ by 5 eV. The sphere's plasmon needs ε₁ near −3.5 and a small ε₂.", "From 1.69 eV to 2.08 eV, ε₁ is negative for one polarisation and positive for another. But to count as hyperbolic it has to be larger in size than ε₂ in both, and no such range is 0.05 eV wide. Within that stretch it comes nearest at 1.96 eV, where ε is −16 + 19i along a, −14 + 13i along b and 5.9 + 27i along c."]}, "run_times": {"this_property": ["r²SCAN single point with independent-particle optics (11 atoms, 256 k-points, 128-point k-mesh for the optics, 164 bands, k·p interpolation between the k-points): 2.0 min on 4 vCPUs (Intel Xeon)."]}}